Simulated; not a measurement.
{"formula": "CoPtAl2", "space_group": "P4/mmm", "property": "Bader charges", "method": {"name": "r²SCAN, with Bader's analysis of the density", "program": "our DFT code", "known_error": "In our tests on over 100 crystals, our DFT code's and VASP's mean charges of an element differed by 0.01 e in the median, and by about 0.3 e at most, in perchlorates, where our DFT code's match a calculation with all the electrons."}, "notes": ["A Bader charge is not an oxidation state: in a salt it's usually smaller, and in an alloy it also counts how the atoms share the space.", "Our own script averages the atoms' charges, and gives any maximum of the density on a bond between two like atoms of a non-metal or metalloid to those atoms.", "Electrons between the atoms, as in an electride, count as an atom's unless the density has a maximum there.", "The values leave out spin–orbit coupling.", "The remaining notes are on the crystal's structure and ground state.", "r²SCAN puts the magnetic metals Cr, Fe and Co too low in energy beside many of their compounds, so one that has been made can seem unstable, most of all where that element is among its competing phases.", "r²SCAN can give a metal moments that are too large, or that the real one lacks, and can choose the wrong order."], "values": {"mean_charges_e": {"Co": -1.87, "Pt": -2.17, "Al": 2.02}, "mean_basin_volumes_Å3": {"Co": 18.0, "Pt": 23.3, "Al": 5.3}}, "structure": {"cell": {"a": 2.966, "c": 5.887}, "sites": [["Co", "1a", 0, 0, 0], ["Pt", "1b", 0, 0, 0.5], ["Al", "2h", 0.5, 0.5, 0.2272]], "relaxed_in": "r²SCAN", "starting_structure": "a calculated one from the Alexandria database"}, "ground_state": {"method": "r²SCAN", "program": "our DFT code", "energy_above_hull_meV_per_atom": 36, "magnetic_order": "ferromagnetic"}, "notes_on_the_results": {"notes": ["The remaining notes are on the crystal's structure and ground state.", "The crystal's relaxation began in space group Pmmm with 4 atoms in the primitive cell, and ended within 0.03 Å of the higher symmetry of space group P4/mmm."]}, "run_times": {"this_property": ["Our DFT code, r²SCAN single point with Bader charges (4 atoms, 3,840 k-points, spin-polarised): 36 s on 16 vCPUs (Intel Xeon)."]}}